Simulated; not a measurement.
{"formula": "BaLa2Co", "space_group": "P-3m1", "property": "magnetic ground state among collinear orders", "method": {"name": "r²SCAN", "program": "dft", "known_error": "On metals with no moment on V to Ni or in an f shell in our tests, it told rightly whether a magnet has a net moment or is an antiferromagnet in 4 of 7, gave moments to 7 of 18 that have no magnetic order, and made weak magnets' moments several times too large. Its competing phases and elements may have used any of our builds. Put on one zero, their energies agreed within 0.13 meV per atom in nine of ten, but about one magnetic run in fifty ended in another state."}, "notes": ["The moments are spins alone, and a site's is that within a sphere whose radius is about 0.4 of its atom's shortest bond.", "r²SCAN puts the magnetic metals Cr, Fe and Co too low in energy beside many of their compounds, so one that has been made can seem unstable, most of all where that element is among its competing phases.", "r²SCAN can give a metal moments that are too large, or that the real one lacks, and can choose the wrong order."], "caution": "Some of these results are doubtful; see the notes after them.", "structure": {"cell": {"a": 4.149, "c": 9.937}, "sites": [["Ba", "1a", 0, 0, 0], ["La", "2d", "1/3", "2/3", 0.3572], ["Co", "1b", 0, 0, 0.5]], "relaxed_in": "r²SCAN", "starting_structure": "a calculated one from the Alexandria database"}, "values": {"magnetic_order": "ferromagnetic", "kind_of_order_is_decided_in_this_method": true, "net_moment_μB_per_formula_unit": 0.53, "magnetisation_T": 0.042, "site_moments_μB": {"Ba": 0.22}, "spin_polarisation_at_fermi_level_percent": -3, "list_of_orders": [{"order": "parallel spins", "energy_meV_per_magnetic_atom": 0}, {"order": "spins opposed in all of the Ba–Ba pairs at 9.95 Å", "energy_meV_per_magnetic_atom": 5.8}, {"order": "no moments", "energy_meV_per_magnetic_atom": 31}]}, "ground_state": {"method": "r²SCAN", "program": "dft", "energy_above_hull_meV_per_atom": 86}, "notes_on_the_results": {"notes": ["By their coarse meshes of k-points, the list's energies can be several meV off.", "The polarisation is averaged over about 0.1 eV, and is negative since it favours the minority spin.", "This is the lowest state found from six collinear starts. The list's distances and energies, per Ba, are from rougher runs with fewer k-points, on the structure relaxed from parallel spins. With the two compared states relaxed and with the full k-points, the best other state lies 5.6 meV per Ba higher."]}}